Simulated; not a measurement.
{"formula": "Cs5AuPoO2", "space_group": "P4/mmm", "property": "refractive index and optical absorption", "method": {"name": "r²SCAN+rVV10 by independent particles, moved to HSE06's gap, without excitons, local fields, phonons or spin–orbit coupling", "program": "dft", "known_error": "In our tests on 54 crystals with direct gaps over 1.2 eV, it missed the refractive index measured below the gap by 3% on average, while Abbe numbers were about a quarter too high, and absorption near the edge was often only half the measured."}, "notes": ["If p, d or f levels of Au and Po form a band edge, spin–orbit coupling mixes them, which can brighten a weak or forbidden transition, though not one that parity forbids, and can shrink the spread between polarisations.", "The onsets share the error of HSE06's gap. We have no test against measurement on compounds of Po or At, and in our tests on 56 of Tl, Pb or Bi, HSE06 without spin–orbit coupling missed the measured gap by 0.5 eV on average, and was usually too wide.", "The remaining notes are on the crystal's structure and ground state.", "Nearly all the compounds of Po from which the hull is built are copies of like elements' compounds, so a missing competing phase is likelier than usual.", "In our tests on compounds of Rh, Ir, Pd, Pt or Au with oxygen or a halogen, the gap in r²SCAN+rVV10 was typically 30 to 50% narrower than HSE06's, which may itself be too wide."], "caution": "Some of these results are doubtful; see the notes after them.", "values": {"refractive_index_at_long_wavelengths": 1.94, "electronic_permittivity": 3.76, "refractive_index_at_589_nm": 2.04, "refractive_index_at_589_nm_by_polarisation": {"across c": 1.99, "along c": 2.14}, "birefringence_at_long_wavelengths": 0.103, "birefringence_at_589_nm": 0.152, "abbe_number": null, "onset_of_direct_absorption_at_1_per_μm_eV": 2.64, "onset_above_band_gap_eV": 0.53, "onset_of_direct_absorption_at_10_per_μm_eV": 3.3, "direct_absorption_at_589_nm_per_μm": 0, "efficiency_of_an_ideal_solar_cell_0.5_μm_thick_by_direct_absorption_percent": 6.5}, "structure": {"cell": {"a": 5.954, "c": 9.752}, "sites": [["Cs", "1a", 0, 0, 0], ["Cs", "4i", 0, 0.5, 0.2734], ["Au", "1b", 0, 0, 0.5], ["Po", "1c", 0.5, 0.5, 0], ["O", "2g", 0, 0, 0.2947]], "relaxed_in": "r²SCAN+rVV10", "starting_structure": "a guess, made by putting other elements into another crystal's structure, with its cell estimated from like compounds, by learned potentials and a fit to DFT's volumes"}, "ground_state": {"method": "r²SCAN+rVV10", "program": "dft", "energy_above_hull_meV_per_atom": 0, "magnetic_order": "none"}, "notes_on_the_results": {"notes": ["Every transition is moved up by 0.99 eV, which makes the least direct gap 2.15 eV, as in HSE06. The band gap in HSE06 is 2.12 eV, and without phonons nothing is absorbed between the two.", "The transition across r²SCAN+rVV10's least direct gap, at Γ, is forbidden or nearly so: its Kane energy 2|p|²/m is under 0.01 eV. The first transition at that point whose mean Kane energy is 1 eV or more lies 1.29 eV higher.", "Direct absorption that is under 1 per μm, but can still matter in a thick piece, begins at the least direct gap of 2.15 eV.", "Some polarisation reaches 1 per μm at 2.59 eV, and each has done so by 2.98 eV. But they don't all reach it at once until 3.22 eV. By axis, it is first reached at 2.98 eV across c and 2.59 eV along c.", "Up to 9 eV, the mean ε₂, smoothed by 0.1 eV, has peaks of 2.9 at 3.5 eV, 3.6 at 5.0 eV, 4.5 at 6.2 eV and 3.3 at 7.1 eV.", "The mean index rises by 0.1195 from 656 to 486 nm, for an Abbe number of 8.7, which doesn't count, since the crystal absorbs at or near those wavelengths.", "Sunlight (AM1.5G) offers 12.2 mA/cm² above the band gap of 2.12 eV, of which a film 500 nm thick on a mirror, with no reflection at its front, absorbs 4.0. With only the radiative loss of a perfect absorber with that gap, a film's efficiency would be 6.5%.", "Spin–orbit coupling, which is left out, narrows the least direct gap by 0.22 eV, and may move the onsets by as much. The absorption at 589 nm could then be much stronger."]}, "run_times": {"this_property": ["HSE06 single point with band energies (9 atoms, 75 k-points, bands at 4 k-points): 49 s on 16 vCPUs (Intel Xeon).", "r²SCAN+rVV10 single point with independent-particle optics, 2 runs (9 atoms, 75 k-points): 40 s (1 k-point for the optics, 17 empty bands) and 4.3 min (59 empty bands, k·p interpolation between the k-points) on 4 vCPUs (Intel Xeon).", "Together these used 33 vCPU-minutes."]}}